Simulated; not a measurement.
{"formula": "MnCu5", "space_group": "Cmmm", "property": "magnetic ground state among collinear orders", "method": {"name": "r²SCAN", "program": "dft", "known_error": "On metals of V to Ni other than oxides and halides in our tests, it told rightly whether a magnet has a net moment or is an antiferromagnet in 82 of 96, made strong magnets' net moments 14% too large on average, and gave moments to 13 of 22 that have no magnetic order. Its competing phases and elements may have used any of our builds. Put on one zero, their energies agreed within 0.13 meV per atom in nine of ten, but about one magnetic run in fifty ended in another state."}, "notes": ["The moments are spins alone, and a site's is that within a sphere whose radius is about 0.4 of its atom's shortest bond.", "A label such as Cu1 counts that element's sites, in the structure's order.", "Moments that are too large can reverse the polarisation's sign, as they do in iron.", "In our tests r²SCAN made most magnetic metals' net moments too large, a few by over half. A weak moment can be several times too large, and even a large one may not be real."], "caution": "Some of these results are doubtful; see the notes after them.", "values": {"magnetic_order": "ferromagnetic", "kind_of_order_is_decided_in_this_method": true, "net_moment_μB_per_formula_unit": 4.13, "magnetisation_T": 0.67, "site_moments_μB": {"Mn": 3.88, "Cu1": 0.08, "Cu3": 0.04}, "spin_polarisation_at_fermi_level_percent": -17, "list_of_orders": [{"order": "spins opposed in half of the Mn–Mn pairs at 3.62 Å, none at 3.67 Å and none at 5.73 Å", "energy_meV_per_magnetic_atom": -0.3}, {"order": "parallel spins", "energy_meV_per_magnetic_atom": 0}, {"order": "spins opposed in all of the Mn–Mn pairs at 3.62 Å, none at 3.67 Å and all at 5.73 Å", "energy_meV_per_magnetic_atom": 2.2}, {"order": "spins opposed in none of the Mn–Mn pairs at 3.62 Å, all at 3.67 Å and half at 5.73 Å", "energy_meV_per_magnetic_atom": 11.5}]}, "structure": {"cell": {"a": 3.653, "b": 10.893, "c": 3.624}, "sites": [["Mn", "2a", 0, 0, 0], ["Cu", "2c", 0.5, 0, 0.5], ["Cu", "4i", 0, 0.3315, 0], ["Cu", "4j", 0, 0.1695, 0.5]], "relaxed_in": "r²SCAN", "starting_structure": "a calculated one from the Alexandria database"}, "ground_state": {"method": "r²SCAN", "program": "dft", "energy_above_hull_meV_per_atom": 25}, "notes_on_the_results": {"notes": ["By their coarse meshes of k-points, the list's energies can be several meV off.", "The polarisation is averaged over about 0.1 eV, and is negative since it favours the minority spin.", "This is the lowest state found from seven collinear starts. The list's distances and energies, per Mn, are from rougher runs with fewer k-points, on the structure relaxed from parallel spins. With the two compared states relaxed and with the full k-points, the best other state (spins opposed in all of the pairs at 3.62 Å, none at 3.67 Å and all at 5.73 Å) lies 8.6 meV per Mn higher. The list leaves out further states, from +15.7 up.", "By our own fit to the orders' energies, the couplings compete. So a non-collinear order, which this search leaves out, may be lower."]}}